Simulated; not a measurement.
{"material": "amorphous Fe₆₈Si₂₀B₁₂", "nominal_atomic_percent": {"B": 12.0, "Fe": 68.0, "Si": 20.0}, "how_its_cells_were_made": "The learned potential PET-OMat-S 1.0 cooled 4 melts of about 100 atoms (starting temperature 2500 to 2800 K) at 69 to 76 K/ps, with its pressure corrected to DFT's, to 45% of their starting temperature, and then to 300 K in a few ps. VASP, in r²SCAN at one k-point, with collinear spin from a ferromagnetic start, then relaxed each glass's atoms and volume at 0 K. So fast a quench leaves more disorder than a real glass has, and the composition may really crystallise or unmix.", "cell": "Number 2 of 4. One cell's values scatter about the glass's.", "atoms_in_the_cell": {"B": 12, "Fe": 68, "Si": 20}, "structure": {"method": "A learned potential's quench, relaxed in r²SCAN by VASP.", "cubic_cell_side_angstrom": 10.333, "positions_angstrom": {"B": [[0.23, 4.66, 3.71], [4.21, 1.12, 2.76], [10.06, 6.08, 2.68], [6.4, 8.47, 2.17], [9.56, 5.25, 6.51], [1.31, 2.16, 1.91], [5.94, 1.21, 6.84], [8.16, 0.75, 1.52], [7.11, 7.44, 0.95], [0.94, 8.09, 4.68], [1.02, 10.3, 10.0], [7.18, 6.75, 4.9]], "Fe": [[8.43, 4.27, 0.24], [1.93, 8.99, 3.03], [7.52, 5.45, 6.71], [2.29, 1.09, 3.36], [5.54, 7.82, 4.02], [2.4, 0.5, 8.47], [7.83, 8.05, 9.44], [7.46, 2.63, 2.46], [1.42, 2.78, 7.77], [2.84, 4.95, 5.92], [7.27, 8.05, 6.45], [6.54, 3.13, 6.57], [8.68, 3.7, 4.89], [1.24, 6.95, 6.43], [1.11, 2.01, 10.21], [5.38, 6.54, 1.85], [0.86, 4.28, 1.69], [10.31, 0.84, 7.78], [5.04, 3.21, 2.87], [8.72, 0.83, 3.57], [0.15, 2.53, 3.55], [6.64, 10.23, 0.17], [5.01, 4.04, 0.16], [9.73, 8.66, 5.95], [10.02, 8.15, 2.98], [2.0, 9.34, 6.2], [1.3, 6.64, 1.23], [2.12, 1.57, 5.69], [8.86, 4.47, 2.6], [9.36, 6.9, 7.91], [3.86, 9.75, 4.31], [5.3, 6.14, 5.93], [6.1, 10.09, 5.3], [6.3, 0.25, 2.85], [6.1, 9.68, 7.99], [2.66, 0.58, 1.01], [7.4, 2.15, 0.14], [9.31, 6.32, 4.79], [0.7, 4.16, 5.56], [2.43, 3.63, 3.71], [6.66, 4.91, 4.11], [9.08, 6.59, 0.85], [5.45, 1.85, 8.82], [3.92, 2.66, 7.09], [8.33, 9.07, 1.59], [9.04, 3.39, 7.2], [7.9, 8.79, 4.19], [4.15, 5.62, 3.77], [4.67, 8.37, 6.37], [0.64, 8.94, 8.32], [0.23, 0.22, 1.82], [7.71, 1.4, 8.21], [3.9, 6.35, 10.01], [3.14, 2.85, 1.4], [4.95, 4.68, 8.03], [8.19, 0.58, 5.99], [2.3, 4.56, 9.74], [9.23, 0.26, 10.02], [1.6, 6.21, 3.7], [6.65, 5.88, 9.9], [4.47, 9.43, 1.84], [2.45, 8.71, 0.19], [3.38, 8.57, 8.31], [0.43, 10.26, 4.54], [4.49, 1.7, 4.79], [7.79, 6.76, 2.85], [5.36, 8.18, 10.25], [1.47, 6.88, 9.09]], "Si": [[3.22, 5.07, 1.68], [5.17, 1.63, 0.98], [6.71, 4.73, 1.73], [6.8, 2.07, 4.55], [5.75, 7.13, 8.13], [8.63, 9.49, 7.87], [3.34, 7.42, 2.15], [3.3, 2.51, 9.42], [9.56, 2.39, 1.36], [10.33, 8.5, 0.32], [0.96, 5.02, 7.72], [4.05, 0.25, 6.73], [9.52, 2.65, 9.25], [3.14, 7.48, 4.89], [4.33, 10.19, 9.76], [0.09, 5.15, 9.94], [4.78, 3.92, 5.23], [7.05, 3.8, 8.73], [3.35, 6.36, 7.65], [10.14, 1.93, 5.73]]}}, "density": {"method": "The volume that VASP's r²SCAN gave after the learned potential's quench.", "known_error": "Against 31 measured amorphous metals it was 3% high on average, and its root-mean-square error in a change was 9%.", "g_per_cm3": 6.76}}